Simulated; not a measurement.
{"formula": "BaMg4Si3", "space_group": "P4/mmm", "property": "Seebeck coefficient against doping and temperature", "of": {"carriers": "electrons"}, "method": {"name": "Boltzmann equation at a constant relaxation time, on r²SCAN's bands with spin–orbit coupling", "program": "The DFT code and BoltzTraP2 26.3.1", "known_error": "In our tests on six undoped semimetals at 300 K, it had the wrong sign in four, and missed the measured coefficients by 9 to 177 μV/K. In later tests with the DFT code on ScAs and WSi₂, whose bands overlap by over 1 eV, it had the right signs, and missed their small coefficients by up to 7 μV/K. Our only test on a doped crystal whose bands overlap by over 0.1 eV in r²SCAN was Cu₃SbSe₄, which is really a semiconductor, and there it missed measured coefficients by up to 340 μV/K. Our checks add no k-points between the lines that a note describes, so a value can occasionally be off by several times what they show, above all where many bands cross near an edge, as in a supercell."}, "notes": ["Each mass is that of one parabolic band with as many electrons and the same conductivity or Seebeck coefficient. Those are of the electrons alone, and count the undoped crystal's own among them.", "The values without an axis are for grains of all orientations side by side.", "While one sign of carrier conducts, the coefficient depends on how the relaxation time changes with energy, and not on its length. The second set of values has scattering in proportion to the density of states, which in doped crystals missed measurements by more, nearly always falling short, and sometimes had the wrong sign. Among undoped semimetals it had the measured sign in CoSi, NbP, NbAs, TaAs and ScAs, but on r²SCAN's bands not in Fe₂VAl.", "Doping only moves the Fermi level in the static crystal's bands, which is crude at 10²¹ per cm³. Phonon drag and polarons are left out, and whether the crystal can be so doped or so heated isn't calculated."], "caution": "Some of these results are doubtful; see the notes after them.", "structure": {"cell": {"a": 4.608, "c": 8.595}, "sites": [["Ba", "1a", 0, 0, 0], ["Mg", "4i", 0, 0.5, 0.3175], ["Si", "1b", 0, 0, 0.5], ["Si", "2h", 0.5, 0.5, 0.1425]], "relaxed_in": "r²SCAN", "starting_structure": "a measured one from the Crystallography Open Database"}, "values": {"net_doping_per_cm3": [1e+18, 1e+19, 1e+20, 1e+21], "seebeck_coefficient_microvolt_per_K": {"300 K": [25, 24, 17, -19], "600 K": [41, 40, 27, -38], "900 K": [42, 41, 28, -53]}, "seebeck_coefficient_with_scattering_by_density_of_states_microvolt_per_K": {"300 K": [-24, -25, -38, -3], "600 K": [-57, -57, -60, -6], "900 K": [-57, -57, -57, -12]}, "seebeck_coefficient_by_axis_microvolt_per_K": {"a": {"300 K": [18, 18, 11, -18], "600 K": [33, 32, 20, -36], "900 K": [35, 33, 21, -50]}, "c": {"300 K": [51, 52, null, null], "600 K": [null, null, null, null], "900 K": [76, 75, 62, null]}}, "conductivity_over_relaxation_time_1e18_per_ohm_m_s": {"300 K": [35, 34, 32, 68], "600 K": [39, 39, 37, 68], "900 K": [45, 45, 44, 68]}, "conductivity_over_relaxation_time_by_axis_1e18_per_ohm_m_s": {"a": {"300 K": [42, 42, 41, 86], "600 K": [48, 48, 46, 86], "900 K": [56, 56, 55, 86]}, "c": {"300 K": [19, 19, 16, null], "600 K": [20, 20, 18, 32], "900 K": [23, 23, 21, 33]}}, "undoped_seebeck_coefficient_microvolt_per_K": {"300 K": 25, "600 K": 41, "900 K": 42}, "undoped_seebeck_coefficient_with_scattering_by_density_of_states_microvolt_per_K": {"300 K": -24, "600 K": -57, "900 K": -57}, "undoped_seebeck_coefficient_by_axis_microvolt_per_K": {"a": {"300 K": 19, "600 K": 34, "900 K": 35}, "c": {"300 K": 51, "600 K": null, "900 K": 77}}, "undoped_conductivity_over_relaxation_time_1e18_per_ohm_m_s": {"300 K": 35, "600 K": 39, "900 K": 45}, "undoped_conductivity_over_relaxation_time_by_axis_1e18_per_ohm_m_s": {"a": {"300 K": 42, "600 K": 48, "900 K": 56}, "c": {"300 K": 19, "600 K": 20, "900 K": 23}}, "undoped_carriers_of_each_sign_per_cm3": {"300 K": 2e+20, "600 K": 2.5e+20, "900 K": 3.1e+20}, "fermi_level_above_the_conduction_band_bottom_eV": {"300 K": [0.3, 0.3, 0.32, 0.67], "600 K": [0.32, 0.32, 0.34, 0.66], "900 K": [0.34, 0.35, 0.37, 0.65]}, "conductivity_mass_in_electron_masses": {"300 K": [0.32, 0.32, 0.32, 0.41], "600 K": [0.33, 0.33, 0.34, 0.41], "900 K": [0.35, 0.35, 0.35, 0.42]}, "seebeck_mass_in_electron_masses": {"300 K": [0.53, 0.54, 0.54, 0.63], "600 K": [0.51, 0.51, 0.52, 0.64], "900 K": [0.52, 0.52, 0.53, 0.66]}, "highest_power_factor_over_relaxation_time_1e10_W_per_m_K2_s": {"300 K": null, "600 K": 9.7, "900 K": 19}, "doping_at_that_power_factor_per_cm3": {"300 K": null, "600 K": 1e+21, "900 K": 1e+21}, "seebeck_coefficient_at_that_power_factor_microvolt_per_K": {"300 K": null, "600 K": -38, "900 K": -53}, "overlap_of_these_bands_eV": 0.38}, "ground_state": {"method": "r²SCAN", "program": "dft", "energy_above_hull_meV_per_atom": 0, "magnetic_order": "none"}, "notes_on_the_results": {"notes": ["The undoped crystal's own electrons and holes change the coefficient by 10 μV/K or more up to 10²⁰ per cm³ at 300 K, up to 10²⁰ at 600 K and up to 10²⁰ at 900 K, and the second set's often at heavier doping and lower temperature too. Those values, of which some even have their sign reversed, hang on the overlap, and on giving electrons and holes the same relaxation time. r²SCAN can close a real gap. HSE06 gives these bands no gap.", "The bands have an overlap of 0.38 eV, against an overlap of 0.38 eV without spin–orbit coupling. A narrow gap or an overlap can change much with the method, and these results with it.", "Within 0.3 eV of their bottom, the conduction bands have minima at Γ (one valley) and at A (one valley, 0.17 eV higher). Valleys with a barrier of under 15 meV between them count as one. Where two bands cross, the interpolation can make the crossing look like a valley.", "The sums count the calculated bands' states within 1.2 eV of the band edges, with BoltzTraP2's limit on the Fermi function's argument (fd._FD_XMAX) set to 60. For the second set, our script finds the mean squared velocity at each energy in bins of 0.005 meV, on up to eight randomly shifted k-meshes.", "BoltzTraP2 interpolated the bands from 1,869 k-points that symmetry leaves distinct, and misses further points near the edges by about 1 meV. The crystal's lattice planes lie up to 8.6 Å apart, so each k-point near a band edge was put on a line of 12 across the zone, at right angles to those planes. As a check, the sums were repeated with lines of half as many, and with a Fourier series that is smoother from one line to the next, and on a coarser mesh of the interpolated bands, each time with other random shifts. That changes the given tables of Seebeck coefficients and conductivities by 5% or less, with a coefficient's size taken as at least 86 μV/K and at most 500. Any that it changes by over 5%, or doesn't give, is null, as is an axis's coefficient wherever its conductivity is. So is any mass or power factor that rests on one, or itself changes by over 10%, or whose best doping isn't settled.", "If the real crystal has a gap, even HSE06 may leave it too narrow or closed, since the structure was relaxed without one, which can move the bonds that set it.", "The undoped values hang on the overlap, and the coefficient above all on the assumption that electrons and holes have the same relaxation time. At 300, 600 and 900 K the two sets disagree even in its sign, so the bands alone don't settle it.", "The highest power factor is sought among the dopings of 10¹⁷ to 10²¹ per cm³ that give the coefficient the carriers' own sign, and leave the Fermi level within 0.5 eV of the overlap. At 600 and 900 K it is still rising at one of those limits. At 600 and 900 K its coefficient is under 100 μV/K in size, so the carriers' own conduction of heat would leave a poor thermoelectric."]}, "run_times": {"this_property": ["r²SCAN+SOC single point with band energies, 9 runs (8 atoms, 294 k-points): from 11 s (bands at 30 k-points) to 52 s (bands at 247 k-points) on 16 vCPUs, summing to 5.8 min.", "BoltzTraP2, band interpolation and Boltzmann transport, 4 runs (8 atoms, 8 bands): from 36 s to 74 s (both of those: 1,869 irreducible k-points) on 4 vCPUs (AMD EPYC), summing to 4.0 min.", "BoltzTraP2, band interpolation and search for valleys (8 atoms, 8 bands, 640 irreducible k-points): 16 s on 4 vCPUs (Intel Xeon).", "Together these used 1.8 vCPU-hours."]}}